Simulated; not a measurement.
{"formula": "Sc2WC3", "space_group": "Pbam", "property": "relaxed structure and formation energy", "method": {"name": "r²SCAN", "program": "dft", "known_error": "On alloys and other crystals with few anions or none in our tests, it missed measured formation enthalpies by 0.05 eV per atom and volumes by 1.5% on average. Its competing phases and elements may have used any of our builds. Put on one zero, their energies agreed within 0.13 meV per atom in nine of ten, but about one magnetic run in fifty ended in another state."}, "notes": ["A learned potential took the relaxation's first steps, and DFT finished it. No distortion of lower symmetry was looked for, except any that an order of spins or orbitals brings, so the crystal may be unstable against one.", "The values with spin–orbit coupling rest on a further run, with no atom moved. All the others leave it out.", "The hull is built from a list of measured and predicted phases of these elements, in the same method. Most of those were relaxed by a learned potential and then loosely by DFT, which in a few left the potential's cell as it was.", "In our tests the cohesive energies of 22 transition metals missed by 0.4 eV per atom on average, and a compound carries its elements' errors in proportion.", "The states at the Fermi level are averaged over about 0.1 eV.", "A label such as Sc1 counts that element's sites, in the structure's order.", "The formation energy is relative to hcp Sc (ferromagnetic in r²SCAN, unlike the real metal; the moments lower that metal by about 40 meV per Sc atom), bcc W and graphite.", "Our list of phases has no other structure of this formula, so none was compared."], "structure": {"cell": {"a": 5.903, "b": 14.558, "c": 3.343}, "sites": [["Sc", "2a", 0, 0, 0], ["Sc", "2d", 0, 0.5, 0.5], ["Sc", "4g", 0.1341, 0.3195, 0], ["W", "4h", 0.1948, 0.1538, 0.5], ["C", "4g", 0.1734, 0.5883, 0], ["C", "4h", 0.1164, 0.778, 0.5], ["C", "4h", 0.1471, 0.8852, 0.5]], "relaxed_in": "r²SCAN", "before_relaxation": {"source": "a guess, made by putting other elements into another crystal's structure, and relaxing or resizing it with learned potentials", "space_group": "Pbam", "cell": {"a": 5.941, "b": 14.601, "c": 3.288}, "sites": [["Sc", "2a", 0, 0, 0], ["Sc", "2d", 0, 0.5, 0.5], ["Sc", "4g", 0.1223, 0.3184, 0], ["W", "4h", 0.1955, 0.1538, 0.5], ["C", "4g", 0.1772, 0.586, 0], ["C", "4h", 0.1143, 0.7772, 0.5], ["C", "4h", 0.1486, 0.8837, 0.5]]}}, "values": {"formation_energy_eV_per_atom": -0.464, "energy_above_hull_meV_per_atom": 92, "cohesive_energy_eV_per_atom": 6.94, "band_gap_eV": 0.0, "states_at_fermi_level_per_eV_per_atom": 0.34, "unenhanced_sommerfeld_coefficient_mJ_per_K2_per_mol_of_atoms": 0.81, "density_g_per_cm3": 7.16, "volume_Å3_per_atom": 11.97, "magnetic_order": "none", "formation_energy_with_spin_orbit_eV_per_atom": -0.456, "band_gap_with_spin_orbit_eV": 0.0, "states_at_fermi_level_with_spin_orbit_per_eV_per_atom": 0.36, "dimensions_of_bonding": 3, "is_polar": false, "nearest_neighbours_Å": {"C–C": 1.57, "W–C": 2.08, "Sc–C": 2.26}, "neighbours": {"Sc1": "6 C (2 at 2.32 and 4 at 2.52 Å), 4 W at 3.02 Å and 8 Sc (2 at 3.34, 4 at 3.39 and 2 at 3.40 Å) [ScC₆ octahedron, angles 83 to 97°]", "Sc2": "6 C (4 at 2.34 and 2 at 2.67 Å), 2 W at 2.87 Å and 10 Sc (4 at 3.21, 2 at 3.34 and 4 at 3.39 Å) [ScC₆ octahedron, uneven bonds]", "Sc3": "7 C (5 at 2.26 to 2.32 and 2 at 2.64 Å), 4 W (2 at 2.96 and 2 at 3.11 Å) and 7 Sc at 3.21 to 3.58 Å", "W": "5 C at 2.08 to 2.12 Å, 7 Sc at 2.87 to 3.11 Å and 2 W at 3.34 Å", "C1": "2 W at 2.08 Å and 4 Sc (1 at 2.26, 1 at 2.32 and 2 at 2.34 Å)", "C2": "1 C at 1.57 Å, 2 W at 2.09 and 2.12 Å and 4 Sc (2 at 2.31 and 2 at 2.64 Å)", "C3": "1 C at 1.57 Å, 1 W at 2.10 Å and 5 Sc (2 at 2.32, 2 at 2.52 and 1 at 2.67 Å)"}, "lowest_mixture_of_other_formulas": [{"formula": "Sc5W2C7", "space_group": "Cmmm", "share_of_atoms": 0.778, "formation_energy_eV_per_atom": -0.579, "structure_is_from": "OQMD"}, {"formula": "ScWC2", "space_group": "R-3m", "share_of_atoms": 0.222, "formation_energy_eV_per_atom": -0.476, "structure_is_from": "our own calculations"}], "energy_above_that_mixture_meV_per_atom": 92}, "notes_on_the_results": {"notes": ["Through its 6 C, Sc1 shares edges with 8 Sc and 4 W, and corners with 6 Sc (Sc–C–Sc 161 to 177°). Through its 6 C, Sc2 shares edges with 10 Sc and 2 W, and corners with 6 W. Through its 7 C, Sc3 shares faces with 2 Sc, edges with 5 Sc and 6 W, and corners with 7 Sc. Through its 5 C, W shares edges with 9 Sc, and corners with 3 Sc and 4 W (W–C–W 107 to 150°).", "The relaxed crystal is itself among the listed phases, one built by analogy with a form of Sc₂CrC₃.", "No lower state came from starting with parallel or opposed spins."]}, "run_times": {"relaxation_and_ground_state": ["The learned potential PET-MAD, first guess at the structure, which DFT may not use (24 atoms): 9 s on 4 vCPUs (AMD EPYC).", "r²SCAN single point, 3 runs (24 atoms): from 24 s (108 k-points, light settings) to 46 s (36 k-points, spin-polarised) on 4 vCPUs (Intel Xeon), summing to 98 s.", "r²SCAN single point, 9 runs: from 8 s (24 atoms, 336 k-points) to 33 s (24 atoms, 108 k-points, spin-polarised, light settings) on 16 vCPUs, summing to 3.1 min.", "r²SCAN relaxation (24 atoms, 140 k-points, 6 steps): 46 s on 16 vCPUs (Intel Xeon).", "r²SCAN single point with band energies (24 atoms, 160 k-points, bands at 156 k-points): 13 s on 16 vCPUs (AMD EPYC).", "r²SCAN single point with density of states (24 atoms, 72 k-points, 576-point k-mesh for the density of states): 20 s on 16 vCPUs (Intel Xeon).", "r²SCAN+SOC single point with density of states (24 atoms, 72 k-points, 576-point k-mesh for the density of states): 48 s on 16 vCPUs (AMD EPYC).", "Together these used 90 vCPU-minutes."]}}